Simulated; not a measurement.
{"formula": "CoSi2", "space_group": "Fm-3m", "property": "core-level binding energy in X-ray photoemission", "of": {"line": "Si 2p3/2"}, "method": {"name": "HSE06 without the valence electrons' spin–orbit coupling, with a core electron lifted to the Fermi level on one atom in a supercell of 48 atoms, and the valence electrons relaxed (ΔSCF)", "program": "dft", "known_error": "In our tests without moments, this calculation in HSE06 missed 25 measured lines of B to Ti by 0.45 eV on average, mostly on the low side."}, "notes": ["The energies are the calculation's own, with no measured line to set their scale. In the supercell, the DFT code's search for a lower state of the electrons was off. Satellites, vibrations and surfaces are left out."], "structure": {"cell": {"a": 5.315}, "sites": [["Co", "4a", 0, 0, 0], ["Si", "8c", 0.25, 0.25, 0.25]], "relaxed_in": "r²SCAN", "starting_structure": "a measured one from the Crystallography Open Database"}, "values": {"binding_energy_from_the_fermi_level_eV": 99.23, "counted_from": "the Fermi level"}, "measured": ["The measured binding energy of the core level of its Si atoms is 99.4 eV, for the 2p3/2 line, counted from the Fermi level, by synchrotron photoemission, on a film (from a paper on the web site osti.gov)."], "ground_state": {"method": "r²SCAN", "program": "dft", "energy_above_hull_meV_per_atom": 0, "magnetic_order": "none"}, "notes_on_the_results": {"notes": ["The same calculation in plain r²SCAN gives 100.97 eV. Part of that difference is the core's own, and alike in all of the element's crystals."]}, "run_times": {"this_property": ["HSE06 single point (3 atoms, 8×8×8 k-mesh): 12 s on 16 vCPUs (AMD EPYC).", "HSE06 ΔSCF core-level binding energy from a ground state and a spin-polarised core-hole run (48 atoms, 32 k-points): 17 min on 16 vCPUs (AMD EPYC).", "r²SCAN single point (3 atoms, 8×8×8 k-mesh): 5 s on 4 vCPUs (AMD EPYC).", "r²SCAN ΔSCF core-level binding energy from a ground state and a spin-polarised core-hole run (48 atoms, 32 k-points): 51 s on 16 vCPUs (AMD EPYC).", "Together these used 4.7 vCPU-hours."]}}